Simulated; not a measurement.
{"material": "amorphous SiO₂/largely crystalline HfO₂ with an oxide layer of 75% W and 25% Y", "family": "dipole layers between amorphous silica and largely crystalline hafnia", "design": {"dopant": "Y", "codopant": "W", "share": 75}, "added_cations_1e14_per_cm2": {"W": 5.44, "Y": 1.81}, "method": "Learned potentials made this structure. NEP89 quenched the two films, and PET-MAD relaxed them, and then, with every mass set to 25 u, melted the middle of the stack at 5000 K, held it at 3200 K for 4.5 ps, cooled it to 1400 K in 9 ps and then to 100 K, and relaxed it. r²SCAN at 500 eV (PAW, Γ point, dipole correction) then relaxed it for up to 12 steps, towards 0.12 eV/Å. Atoms tagged 0 stayed where the potentials put them, and those tagged 2 moved as one body. The undoped stacks' and crystalline oxides' values were calculated beforehand in the DFT code, with the same PAW files. A threshold shift is the vacuum step of a blank, which is the same stack with a layer of HfO₂, less this stack's.", "check_against_measurements": "This method missed its check: for six elements, differences between mean shifts were 0.32 V off, where 0.25 was allowed and predicting no change gives 0.44. That supports a large change's direction, and not its size. The other quantities are unchecked. No measured shift was compared for W. Measured with Y alone, in other stacks: −0.14 V for 0.1 nm of its oxide, and −0.22 V for 0.7 nm (Zheng et al., IEEE Transactions on Electron Devices, 2022).", "limits": "There is no silicon channel, gate metal or fixed charge, and the layer was put at the interface by hand. The potentials have no explicit long-range electrostatics. PET-MAD's energies favour large dipoles more than r²SCAN's do, so it probably exaggerates differences between layers. The slab's free faces can set its gap. The melt's height is fixed by an assumed volume for each oxide, which the added thickness mostly repeats.", "note": "This is one small glass. Its step scatters from glass to glass by 0.6 to 1.2 V, depending on the layer, so only the mean of many is a prediction. A state's shares are as the DFT code divides it among the atoms, and another division would give other shares.", "zero_of_the_shifts": "The blank only adds HfO₂ to HfO₂, which should shift nothing, yet its vacuum step lies 0.26 ± 0.05 V from that of the stack with no layer, for an unknown cause. So the zero of these shifts is unsure by about that much, and those from the blank were mostly more negative than the measured ones. This layer's mean shift is negative from the blank and positive from the stack with no layer, so the calculation doesn't show which way it moves a threshold.", "threshold_shift_of_all_cells_V": {"mean": -0.235, "standard_error": 0.076, "cells": 127, "mean_from_the_stack_with_no_layer": 0.027}, "r2SCAN": {"vacuum_step_hafnia_less_silica_eV": -0.521, "slab_gap_eV": 2.611, "highest_filled_state_shares": {"Si": 0.0, "O": 0.94, "Hf": 0.06, "W": 0.0, "Y": 0.0}, "lowest_empty_state_shares": {"Si": 0.01, "O": 0.39, "Hf": 0.03, "W": 0.56, "Y": 0.0}, "threshold_shift_V": -1.331, "largest_force_left_eV_per_angstrom": 0.654, "dopants": {"W": {"effective_coordination_number": 4.16, "oxygen_bond_angstrom": 1.806, "share_of_its_oxygens_on_Si": 0.12, "share_of_its_oxygens_on_Hf": 0.38}, "Y": {"effective_coordination_number": 5.94, "oxygen_bond_angstrom": 2.3, "share_of_its_oxygens_on_Si": 0.33, "share_of_its_oxygens_on_Hf": 0.0}}, "Si_O_Si_bridges": 45, "oxygens_on_one_Si": 6, "O_O_bonds": 0}, "structure_from_the_learned_potentials": {"cell_angstrom": [10.5, 10.5, 30.0], "elements": "Si Si Si O O O O O Si O O O O O O O O O Si O Si O O O Si O O O O O Si O Si O O Si Si O Si Si Si O O O Si O O O Si O O Si O Si Si O O O O O O O O Si O O O Si Si O Si Si Hf O O Hf Hf O Hf O O O O O O Hf O Hf O Hf Hf O O Hf Hf O O O O Hf O O Hf O O O O Hf Hf Hf O Hf O O O O O Hf O O O O O Hf O Hf Hf O Hf O O O Hf O Hf O O O O O Hf O O O O O O O W O W O O O O W O W O O O Y O Y O O O O O O O W W", "tags": "10100011001001011011010010101011010110001111011001101101000110010101100012212221222112122222121212221112112111221111212111212122111122222121112111111111111111111111111111111", "positions_angstrom": [[4.921, 8.125, 11.114], [5.356, 6.507, 5.688], [5.509, 1.668, 8.999], [4.18, 5.397, 5.527], [1.628, 4.806, 5.455], [1.114, 8.47, 7.622], [1.581, 1.111, 9.982], [4.999, 3.988, 12.238], [8.049, 5.33, 5.9], [6.78, 2.412, 8.352], [8.213, 2.855, 11.91], [6.089, 2.103, 5.836], [2.906, 4.525, 7.751], [2.856, 2.421, 11.906], [0.042, 10.028, 5.823], [4.687, 2.596, 10.027], [5.15, 6.717, 11.911], [6.75, 5.894, 5.094], [2.817, 5.613, 8.988], [5.732, 9.303, 11.89], [1.043, 8.726, 6.03], [5.505, 7.987, 9.608], [2.514, 9.02, 5.47], [9.442, 9.755, 8.156], [0.349, 1.883, 9.273], [4.476, 9.098, 7.374], [3.332, 8.404, 10.965], [7.927, 3.803, 6.408], [2.239, 10.429, 12.114], [8.487, 1.21, 6.605], [0.165, 4.836, 10.265], [0.111, 1.558, 12.13], [0.017, 8.71, 8.78], [10.384, 5.209, 11.801], [3.513, 2.834, 5.814], [1.656, 1.345, 11.584], [9.043, 1.587, 11.471], [0.571, 7.324, 5.369], [4.574, 1.642, 6.187], [4.758, 7.742, 8.208], [4.46, 2.558, 11.614], [9.393, 1.496, 9.876], [6.051, 0.409, 9.869], [5.513, 1.44, 12.241], [0.358, 5.767, 5.808], [0.678, 3.382, 9.801], [0.812, 8.991, 10.207], [5.62, 6.753, 7.27], [9.351, 6.058, 8.334], [1.371, 5.797, 9.726], [9.224, 4.976, 9.505], [4.083, 9.208, 5.793], [3.78, 5.212, 10.253], [9.877, 5.522, 13.291], [9.804, 0.37, 7.027], [9.593, 7.44, 9.103], [4.896, 7.964, 5.068], [0.142, 5.61, 7.429], [4.504, 1.344, 7.792], [7.972, 0.326, 11.78], [3.012, 5.523, 12.874], [0.369, 1.413, 7.732], [4.37, 0.25, 5.369], [4.208, 5.395, 11.808], [9.456, 5.36, 5.073], [1.462, 8.266, 12.872], [3.315, 7.041, 8.374], [1.852, 8.901, 11.475], [6.379, 0.232, 11.452], [8.207, 6.273, 7.22], [3.06, 4.377, 6.128], [7.349, 2.369, 6.816], [6.369, 7.232, 19.489], [9.828, 5.084, 24.875], [6.331, 7.891, 24.931], [8.015, 9.942, 20.779], [1.081, 9.042, 24.5], [9.83, 10.334, 24.876], [8.078, 3.791, 24.504], [4.42, 10.165, 15.822], [1.08, 7.572, 23.109], [1.078, 5.048, 22.917], [2.828, 5.084, 24.871], [2.703, 8.869, 20.935], [6.346, 3.671, 21.076], [2.83, 1.208, 23.401], [2.057, 9.402, 16.615], [8.081, 9.041, 24.504], [6.326, 2.641, 24.932], [6.328, 1.205, 23.406], [1.079, 3.792, 24.499], [8.077, 2.32, 23.118], [8.093, 3.343, 19.292], [2.83, 6.458, 23.401], [8.097, 4.719, 20.836], [4.588, 10.297, 22.918], [10.195, 7.884, 16.535], [2.83, 7.894, 24.926], [4.585, 5.048, 22.919], [4.58, 3.792, 24.501], [1.224, 3.446, 18.956], [2.806, 6.037, 21.264], [1.025, 9.988, 20.837], [8.08, 7.571, 23.115], [3.861, 0.153, 18.973], [8.647, 1.852, 14.919], [8.078, 5.045, 22.921], [0.378, 4.463, 17.346], [9.667, 7.322, 19.671], [2.787, 2.135, 19.437], [4.582, 7.572, 23.113], [9.827, 1.206, 23.404], [6.056, 8.869, 20.717], [9.957, 3.645, 20.94], [8.054, 6.053, 19.302], [6.403, 6.225, 21.298], [8.079, 10.296, 22.921], [6.507, 2.179, 19.626], [6.329, 5.082, 24.878], [9.865, 0.901, 21.297], [0.434, 5.824, 18.949], [6.699, 5.067, 14.928], [1.078, 10.297, 22.917], [9.83, 2.124, 19.583], [9.832, 7.894, 24.927], [4.318, 9.894, 20.939], [4.583, 9.042, 24.502], [1.077, 2.321, 23.11], [1.183, 4.886, 20.734], [0.598, 0.416, 14.912], [6.258, 0.885, 21.18], [9.839, 6.17, 21.298], [6.331, 6.456, 23.405], [4.58, 2.322, 23.112], [9.829, 6.457, 23.403], [6.33, 10.332, 24.88], [2.831, 10.334, 24.87], [8.097, 8.546, 19.261], [2.827, 2.644, 24.925], [0.658, 8.691, 19.003], [4.543, 4.761, 20.756], [2.881, 0.97, 21.22], [9.83, 2.644, 24.928], [8.918, 6.799, 13.781], [9.843, 2.588, 17.49], [0.746, 5.848, 14.131], [5.486, 8.596, 17.992], [6.154, 0.93, 17.766], [8.094, 6.085, 15.362], [5.56, 2.35, 15.248], [2.454, 5.793, 14.708], [9.056, 4.368, 14.006], [1.891, 5.443, 16.427], [3.578, 4.231, 15.007], [9.171, 5.282, 16.605], [3.828, 2.489, 15.495], [2.784, 3.59, 20.865], [4.923, 10.194, 17.515], [4.906, 5.923, 19.212], [3.272, 2.114, 17.161], [1.05, 0.863, 19.305], [2.407, 9.658, 14.396], [7.368, 7.411, 16.16], [7.23, 3.185, 13.776], [9.817, 8.851, 21.09], [3.124, 7.38, 14.918], [0.755, 3.108, 15.567], [3.056, 1.402, 14.359], [8.196, 0.848, 19.412], [4.66, 2.947, 19.32], [9.827, 0.165, 17.085], [10.158, 1.679, 15.798], [0.438, 9.242, 17.281]]}, "structure_after_r2SCAN": {"cell_angstrom": [10.5, 10.5, 30.0], "elements": "Si Si Si O O O O O Si O O O O O O O O O Si O Si O O O Si O O O O O Si O Si O O Si Si O Si Si Si O O O Si O O O Si O O Si O Si Si O O O O O O O O Si O O O Si Si O Si Si Hf O O Hf Hf O Hf O O O O O O Hf O Hf O Hf Hf O O Hf Hf O O O O Hf O O Hf O O O O Hf Hf Hf O Hf O O O O O Hf O O O O O Hf O Hf Hf O Hf O O O Hf O Hf O O O O O Hf O O O O O O O W O W O O O O W O W O O O Y O Y O O O O O O O W W", "tags": "10100011001001011011010010101011010110001111011001101101000110010101100012212221222112122222121212221112112111221111212111212122111122222121112111111111111111111111111111111", "positions_angstrom": [[4.927, 8.062, 11.119], [5.356, 6.507, 5.688], [5.517, 1.645, 8.998], [4.18, 5.397, 5.527], [1.628, 4.806, 5.455], [1.114, 8.47, 7.622], [1.573, 1.041, 10.024], [5.001, 3.9, 12.215], [8.049, 5.33, 5.9], [6.78, 2.412, 8.352], [8.173, 2.784, 11.904], [6.089, 2.103, 5.836], [2.906, 4.525, 7.751], [2.876, 2.27, 11.941], [0.042, 10.028, 5.823], [4.674, 2.544, 10.027], [5.096, 6.657, 11.933], [6.75, 5.894, 5.094], [2.824, 5.606, 8.992], [5.768, 9.234, 11.865], [1.043, 8.726, 6.03], [5.508, 7.931, 9.611], [2.514, 9.02, 5.47], [9.442, 9.755, 8.156], [0.382, 1.841, 9.281], [4.476, 9.098, 7.374], [3.354, 8.394, 10.933], [7.927, 3.803, 6.408], [2.129, 10.272, 12.163], [8.487, 1.21, 6.605], [0.2, 4.762, 10.214], [0.101, 1.497, 12.163], [0.017, 8.71, 8.78], [10.4, 4.943, 11.77], [3.513, 2.834, 5.814], [1.644, 1.219, 11.636], [9.042, 1.536, 11.484], [0.571, 7.324, 5.369], [4.574, 1.642, 6.187], [4.758, 7.742, 8.208], [4.46, 2.466, 11.612], [9.422, 1.497, 9.894], [6.061, 0.375, 9.847], [5.541, 1.366, 12.225], [0.358, 5.767, 5.808], [0.755, 3.355, 9.683], [0.813, 8.95, 10.192], [5.62, 6.753, 7.27], [9.351, 6.058, 8.334], [1.371, 5.79, 9.729], [9.249, 4.955, 9.487], [4.083, 9.208, 5.793], [3.764, 5.17, 10.259], [9.851, 5.26, 13.237], [9.804, 0.37, 7.027], [9.584, 7.441, 9.094], [4.896, 7.964, 5.068], [0.142, 5.61, 7.429], [4.504, 1.344, 7.792], [7.998, 0.248, 11.737], [3.003, 5.34, 12.903], [0.369, 1.413, 7.732], [4.37, 0.25, 5.369], [4.19, 5.308, 11.825], [9.456, 5.36, 5.073], [1.473, 8.008, 12.765], [3.315, 7.041, 8.374], [1.849, 8.781, 11.444], [6.405, 0.16, 11.425], [8.207, 6.273, 7.22], [3.06, 4.377, 6.128], [7.349, 2.369, 6.816], [5.951, 6.568, 19.338], [9.407, 4.374, 24.71], [5.91, 7.18, 24.765], [7.587, 9.265, 20.614], [0.661, 8.332, 24.334], [9.409, 9.623, 24.711], [7.658, 3.081, 24.339], [4.331, 9.585, 15.525], [0.659, 6.862, 22.944], [0.657, 4.337, 22.752], [2.408, 4.374, 24.706], [2.259, 8.202, 20.677], [5.961, 2.976, 20.947], [2.409, 0.498, 23.236], [2.212, 9.279, 16.903], [7.661, 8.33, 24.339], [5.906, 1.931, 24.766], [5.908, 0.494, 23.241], [0.658, 3.082, 24.334], [7.656, 1.61, 22.952], [7.633, 2.649, 19.113], [2.41, 5.748, 23.236], [7.7, 4.04, 20.654], [4.167, 9.587, 22.753], [10.542, 7.897, 15.954], [2.41, 7.184, 24.761], [4.164, 4.338, 22.754], [4.159, 3.081, 24.336], [0.988, 2.892, 18.746], [2.418, 5.37, 21.096], [0.634, 9.358, 20.66], [7.66, 6.861, 22.95], [3.547, -0.362, 18.948], [8.586, 1.521, 14.668], [7.658, 4.334, 22.756], [0.19, 4.056, 17.25], [9.266, 6.694, 19.5], [2.431, 1.502, 19.338], [4.161, 6.862, 22.948], [9.407, 0.495, 23.239], [5.635, 8.169, 20.586], [9.566, 2.969, 20.661], [7.659, 5.394, 19.134], [5.981, 5.522, 21.118], [7.658, 9.585, 22.756], [6.056, 1.494, 19.49], [5.908, 4.372, 24.713], [9.474, 0.25, 21.087], [0.169, 5.292, 18.873], [6.659, 4.922, 14.872], [0.657, 9.587, 22.752], [9.372, 1.452, 19.344], [9.412, 7.183, 24.762], [3.898, 9.201, 20.762], [4.162, 8.332, 24.337], [0.657, 1.61, 22.945], [0.821, 4.217, 20.602], [0.575, -0.002, 15.123], [5.851, 0.182, 21.029], [9.408, 5.493, 21.12], [5.91, 5.745, 23.24], [4.159, 1.612, 22.946], [9.408, 5.746, 23.238], [5.909, 9.622, 24.715], [2.41, 9.624, 24.704], [7.666, 7.884, 19.105], [2.407, 1.934, 24.76], [0.168, 8.143, 18.683], [4.167, 4.102, 20.593], [2.412, 0.277, 21.095], [9.409, 1.933, 24.763], [8.878, 6.554, 13.597], [9.456, 2.298, 17.301], [0.704, 5.602, 14.086], [4.977, 7.975, 17.846], [5.653, 0.251, 17.657], [8.068, 5.952, 15.225], [5.507, 2.061, 15.234], [2.373, 5.465, 14.734], [9.037, 4.149, 14.032], [1.723, 5.051, 16.401], [3.45, 3.866, 14.978], [9.147, 5.244, 16.526], [3.754, 2.117, 15.454], [2.39, 2.896, 20.815], [4.397, 9.556, 17.319], [4.507, 5.26, 19.025], [3.113, 1.585, 17.032], [0.694, 0.228, 19.061], [2.298, 9.279, 14.416], [7.406, 7.356, 15.927], [7.145, 2.993, 13.775], [9.43, 8.188, 20.897], [3.003, 7.05, 15.043], [0.626, 2.696, 15.525], [3.026, 1.041, 14.289], [7.767, 0.175, 19.246], [4.263, 2.394, 19.218], [9.567, -0.138, 17.038], [9.969, 1.329, 15.734], [0.417, 9.084, 17.145]]}, "run_times": ["melt and quench of 2 cells with the learned potential PET-MAD, 64 runs (173 atoms): 2,105 to 6,368 s each on 4 vCPUs (AMD EPYC, Intel Xeon).", "r²SCAN relaxation, 128 runs (173 atoms): 142 to 796 s each on 16 vCPUs (AMD EPYC, Intel Xeon).", "HSE06 single point, 4 runs (173 atoms): 520 to 941 s each on 16 vCPUs (AMD EPYC, Intel Xeon)."]}